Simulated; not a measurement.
{"formula": "Ca2CdUS6", "space_group": "R3", "property": "effective masses", "method": {"name": "r²SCAN+rVV10 without spin–orbit coupling or phonons, as the bare bands' conductivity masses, averaged over each edge's carriers at 300 K", "program": "The DFT code and BoltzTraP2 26.3.1"}, "notes": ["A carrier's mass is the harmonic mean over directions.", "The distance to the next band is the least at one k-point, among the states within 0.1 eV of the edge.", "A density-of-states mass gives the effective density of states at 300 K, and can lie under the conductivity mass where a band isn't parabolic.", "Values are capped at 50 mₑ. A heavier mass is only rough, and the interpolation's noise can make it far too light.", "In reality an actinide's 5f bands are much changed by spin–orbit coupling and by correlation, which are left out, so the figures for any edge that is made of them are only a rough guide.", "Coordinates of k are in the reciprocal axes of the conventional cell.", "The remaining notes are on the crystal's structure and ground state.", "The gap in r²SCAN+rVV10 is typically 20 to 30% too narrow, by our tests.", "With spin–orbit coupling a gap in r²SCAN+rVV10 is usually too narrow, so it needn't be nearer the real one than the gap without."], "caution": "Some of these results are doubtful; see the notes after them.", "structure": {"cell": {"a": 6.858, "c": 17.942}, "sites": [["Ca", "3a", 0, 0, 0], ["Ca", "3a", 0, 0, 0.4895], ["Cd", "3a", 0, 0, 0.205], ["U", "3a", 0, 0, 0.6947], ["S", "9b", 0.0002, 0.385, 0.4385], ["S", "9b", 0.0532, 0.6923, 0.2731]], "relaxed_in": "r²SCAN+rVV10", "starting_structure": "a calculated one from the Alexandria database"}, "values": {"electron_mass_mₑ": "over 50", "electron_masses_by_direction_mₑ": {"in the ab plane": "over 50", "along c": "over 50"}, "electron_density_of_states_mass_mₑ": 39, "effective_density_of_conduction_states_at_300_K_per_cm3": 6.1e+21, "conduction_bottom_at": "zone-boundary point k = (0.5, 0, 0.5)", "distance_to_the_next_conduction_band_eV": 0.16, "hole_mass_mₑ": 3.7, "hole_masses_by_direction_mₑ": {"in the ab plane": 3.8, "along c": 3.5}, "hole_density_of_states_mass_mₑ": 10, "effective_density_of_valence_states_at_300_K_per_cm3": 8.1e+20, "valence_top_at": "near k = (0.55, −0.26, 0.16)", "distance_to_the_next_valence_band_eV": 0.01}, "ground_state": {"method": "r²SCAN+rVV10", "program": "dft", "energy_above_hull_meV_per_atom": 119, "magnetic_order": "none"}, "notes_on_the_results": {"notes": ["The conduction band comes within 0.02 eV of its bottom at a point near k = (0.55, −0.26, 0.16) too.", "Electrons, whose edge lies at the zone-boundary point k = (0.5, 0, 0.5): 380 mₑ in the ab plane and 1900 along c, with a harmonic mean of 520. Their band comes within 0.02 eV of that edge at a point near k = (0.55, −0.26, 0.16), where the gap counts as direct. Their density-of-states mass, with all bands and valleys, is 38.8 mₑ. At the edge's own wavevector, the next band lies 0.29 eV higher. Among the states within 0.1 eV of the edge, that vertical distance falls to about 0.16 eV.", "HSE06 puts the conduction bottom at zone-boundary point k = (0, 0, 1.5), so the electrons' masses may differ from these."], "on_the_method": {"known_error": "We have no test on bands as narrow as its electrons' and holes', whose masses depend strongly on the functional, and whose real carriers often hop as small polarons."}}, "run_times": {"this_property": ["r²SCAN+rVV10 single point with band energies, 2 runs (10 atoms, 50 k-points): 12 s (bands at 2 k-points) and 25 s (bands at 40 k-points) on 4 vCPUs (Intel Xeon).", "r²SCAN+rVV10 single point with band energies, 4 runs (10 atoms, 50 k-points): from 21 s (bands at 276 k-points) to 36 s (bands at 320 k-points) on 16 vCPUs (Intel Xeon), summing to 1.9 min.", "BoltzTraP2, band interpolation and Boltzmann transport (10 atoms, 9 bands, 553 irreducible k-points): 7 s on 4 vCPUs (AMD EPYC).", "Together these used 34 vCPU-minutes."]}}